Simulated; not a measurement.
{"formula": "CrZn8", "space_group": "I4/mmm", "property": "magnetic ground state among collinear orders", "method": {"name": "r²SCAN", "program": "dft", "known_error": "On metals of V to Ni other than oxides and halides in our tests, it told rightly whether a magnet has a net moment or is an antiferromagnet in 82 of 96, made strong magnets' net moments 14% too large on average, and gave moments to 13 of 22 that have no magnetic order. Its competing phases and elements may have used one too. Put on one zero, their energies agreed within 0.13 meV per atom in nine of ten, but about one magnetic run in fifty ended in another state."}, "notes": ["The moments are spins alone, and a site's is that within a sphere whose radius is about 0.4 of its atom's shortest bond.", "Moments that are too large can reverse the polarisation's sign, as they do in iron.", "r²SCAN puts the magnetic metals Cr, Fe and Co too low in energy beside many of their compounds, so one that has been made can seem unstable, most of all where that element is among its competing phases.", "In our tests r²SCAN made most magnetic metals' net moments too large, a few by over half. A weak moment can be several times too large, and even a large one may not be real."], "caution": "Some of these results are doubtful; see the notes after them.", "structure": {"cell": {"a": 8.143, "c": 3.841}, "sites": [["Cr", "2a", 0, 0, 0], ["Zn", "8h", 0.3315, 0.3315, 0], ["Zn", "8i", 0.3354, 0, 0]], "relaxed_in": "r²SCAN", "starting_structure": "a calculated one from the Alexandria database"}, "values": {"magnetic_order": "ferromagnetic", "kind_of_order_is_decided_in_this_method": true, "net_moment_μB_per_formula_unit": 3.6, "magnetisation_T": 0.33, "site_moments_μB": {"Cr": 3.43}, "spin_polarisation_at_fermi_level_percent": -2, "list_of_orders": [{"order": "parallel spins", "energy_meV_per_magnetic_atom": 0}, {"order": "spins opposed in none of the Cr–Cr pairs at 3.84 Å and all at 6.07 Å", "energy_meV_per_magnetic_atom": 17.9}, {"order": "spins opposed in none of the Cr–Cr pairs at 3.84 Å and 1/4 at 6.07 Å", "energy_meV_per_magnetic_atom": 75}, {"order": "spins opposed in all of the Cr–Cr pairs at 3.84 Å and half at 6.07 Å", "energy_meV_per_magnetic_atom": 94}]}, "ground_state": {"method": "r²SCAN", "program": "dft", "energy_above_hull_meV_per_atom": 46}, "notes_on_the_results": {"notes": ["By their coarse meshes of k-points, the list's energies can be several meV off.", "The polarisation is averaged over about 0.1 eV, and is negative since it favours the minority spin.", "This is the lowest state found from five collinear starts. The list's distances and energies, per Cr, are from rougher runs with fewer k-points, on the structure relaxed from parallel spins. With the two compared states relaxed and with the full k-points, the best other state lies 40 meV per Cr higher. The list leaves out further states, from +130 up."]}}